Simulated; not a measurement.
{"formula": "V2CrIr9", "space_group": "P4/mmm", "property": "Mössbauer parameters", "of": {"nucleus": "193Ir"}, "method": {"name": "r²SCAN", "program": "dft", "known_error": "These runs use the DFT code's usual PAW data, as the ground state did."}, "notes": ["The hyperfine field rests on the calculated magnetic order, leaves out its orbital and dipolar parts, which can be as large, and isn't given as a value. It has hardly been tested at this nucleus, and may be several times off.", "Spin–orbit coupling is left out, which can move the gradients at and beside Ir. In our tests it moved some heavy elements' by next to nothing, and Bi's in Bi₂Se₃ by over half.", "The gradients are those of the magnetic state, whose order, uneven filling of the orbitals or slight distortion can give a site a gradient or an asymmetry that the structure's symmetry forbids.", "The remaining notes are on the crystal's structure and ground state.", "r²SCAN puts the magnetic metals Cr, Fe and Co too low in energy beside many of their compounds, so one that has been made can seem unstable, most of all where that element is among its competing phases.", "r²SCAN can give a metal moments that are too large, or that the real one lacks, and can choose the wrong order."], "values": {"sites": {"Ir1": {"isomer_shift_mm_per_s": 0.57, "quadrupole_splitting_mm_per_s": -0.48, "Vzz_1e21_V_per_m2": -3.13, "asymmetry": 0, "Vzz_axis": "along c", "contact_hyperfine_field_T": null}, "Ir2": {"isomer_shift_mm_per_s": 0.69, "quadrupole_splitting_mm_per_s": -0.73, "Vzz_1e21_V_per_m2": -4.75, "asymmetry": 0.06, "Vzz_axis": "at right angles to c", "contact_hyperfine_field_T": null}, "Ir3": {"isomer_shift_mm_per_s": 0.74, "quadrupole_splitting_mm_per_s": -0.8, "Vzz_1e21_V_per_m2": -5.16, "asymmetry": 0, "Vzz_axis": "along c", "contact_hyperfine_field_T": null}, "Ir4": {"isomer_shift_mm_per_s": 0.69, "quadrupole_splitting_mm_per_s": -0.6, "Vzz_1e21_V_per_m2": -3.9, "asymmetry": 0.11, "Vzz_axis": "at right angles to c", "contact_hyperfine_field_T": null}}, "mean_isomer_shift_mm_per_s": 0.69}, "structure": {"cell": {"a": 3.811, "c": 11.424}, "sites": [["V", "2g", 0, 0, 0.3317], ["Cr", "1a", 0, 0, 0], ["Ir", "1c", 0.5, 0.5, 0], ["Ir", "2e", 0, 0.5, 0.5], ["Ir", "2h", 0.5, 0.5, 0.3338], ["Ir", "4i", 0, 0.5, 0.1682]], "relaxed_in": "r²SCAN", "starting_structure": "a calculated one from the Alexandria database"}, "ground_state": {"method": "r²SCAN", "program": "dft", "energy_above_hull_meV_per_atom": 19, "magnetic_order": "ferromagnetic"}, "notes_on_the_results": {"notes": ["The parameters are for atoms at rest. Velocities are for the γ ray of 73 keV. The splitting has the sign of eQVzz, for the ground level's tabulated quadrupole moment Q of +751 mb (Stone, IAEA, INDC(NDS)-0833, 2021). A site's number counts its element's sites in the structure's order.", "At Ir1 the calculation gives a contact hyperfine field of −42.6 T, counted as positive along the crystal's net spin moment.", "At Ir2 the calculation gives a contact hyperfine field of −7.0 T, counted as positive along the crystal's net spin moment.", "At Ir3 the calculation gives a contact hyperfine field of −9.9 T, counted as positive along the crystal's net spin moment.", "At Ir4 the calculation gives a contact hyperfine field of −29.4 T, counted as positive along the crystal's net spin moment.", "By Löwdin's projections in the DFT code, Ir2's d orbitals hold 7.89 electrons, and dxy + dx²−y² − (dxz + dyz)/2 − dz² is +0.04, with z along the axis of Vzz; Ir3's d orbitals hold 7.88 electrons, and dxy + dx²−y² − (dxz + dyz)/2 − dz² is +0.04, with z along the axis of Vzz; Ir4's d orbitals hold 7.88 electrons, and dxy + dx²−y² − (dxz + dyz)/2 − dz² is +0.05, with z along the axis of Vzz. These counts move charge from anions to cations, so they compare only between sites with like neighbours, and to about 0.03 electron. A positive imbalance makes Vzz more positive, but uneven p orbitals, which aren't counted, often outweigh it.", "The isomer shift is against Ir metal, from the density at the nucleus by a straight line that is fitted to the measured shifts of 7 sites. So few sites make the known error itself unsure, and five of them are complex ions, which we calculated in salts of our own choice."]}, "run_times": {"this_property": ["r²SCAN single point with electric field gradients (12 atoms, 1,152 k-points, spin-polarised): 78 s on 16 vCPUs (Intel Xeon).", "r²SCAN single point with electric field gradients on a coarser k-mesh as a check (12 atoms, 486 k-points, spin-polarised): 87 s on 4 vCPUs (Intel Xeon).", "r²SCAN single point (12 atoms, 648 k-points, spin-polarised): 18 s on 16 vCPUs (AMD EPYC).", "Together these used 31 vCPU-minutes."]}}